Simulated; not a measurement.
{"formula": "TiIrSi", "space_group": "Pnma", "property": "phonon spectrum", "method": {"name": "harmonic phonons by finite displacements in r²SCAN", "program": "The DFT code for the forces and phonopy 4.13 for the interpolation, with our own scripts for the force constants and sums", "known_error": "In our tests on crystals that r²SCAN makes metals without moments, the entropy at 298 K was typically 2% from the measured one and at worst 13% too low (13 crystals), the highest optical frequency at Γ, without any longitudinal shift, typically 4% and at worst 14% (14), and the zone's boundary wasn't tested."}, "notes": ["The force constants are from frozen waves at 10 distinct wavevectors, on a superlattice that is at least 12 Å across.", "The electrons are smeared by 0.15 eV, which weakens any anomaly that comes from the Fermi surface.", "The sums over the modes are given whether or not the crystal survives to each temperature, and leave out anharmonicity, thermal expansion and the electrons' part.", "The k-points can move a metal's low modes far: in our tests a denser mesh raised one by half in one metal, and made a large imaginary one real in another.", "An instability that the Fermi surface causes between the calculated wavevectors could be missed, as could a weak one to a uniform strain.", "The Debye temperature is that of a Debye spectrum with the same mean frequency, and can lie far from the usual one, which rests on the sound waves.", "The dispersion's lines are in the reciprocal axes of the conventional cell, and run from Γ up to the wave that doubles the primitive cell. A point with * is interpolated, which is least sure for the lowest branches, and can make a real mode imaginary.", "Wavevectors q are in the reciprocal axes of the conventional cell.", "The values leave out spin–orbit coupling."], "structure": {"cell": {"a": 6.259, "b": 3.85, "c": 7.2}, "sites": [["Ti", "4c", 0.0229, 0.25, 0.18], ["Ir", "4c", 0.156, 0.25, 0.5621], ["Si", "4c", 0.2726, 0.25, 0.8764]], "relaxed_in": "r²SCAN", "starting_structure": "a calculated one from the Materials Project"}, "values": {"has_imaginary_modes": false, "highest_frequency_cm-1": 457, "optical_frequencies_at_gamma_cm-1": [91, 95, 100, 116, 128, 131, 142, 142, 160, 172, 185, 188, 189, 195, 196, 206, 209, 213, 219, 236, 253, 320, 335, 351, 357, 393, 396, 405, 411, 420, 420, 424, 457], "frequencies_at_zone_boundary_cm-1": {"q = (0, 0, 1/2)": [68, 68, 75, 75, 113, 113, 120, 120, 129, 129, 144, 144, 179, 179, 187, 187, 194, 194, 208, 208, 214, 214, 239, 239, 327, 327, 353, 353, 392, 392, 415, 415, 420, 420, 434, 434], "q = (1/2, 0, 1/2)": [73, 73, 81, 81, 111, 111, 123, 123, 130, 130, 151, 151, 182, 182, 191, 191, 193, 193, 200, 200, 216, 216, 238, 238, 324, 324, 342, 342, 407, 407, 408, 408, 419, 419, 430, 430], "q = (1/2, 0, 0)": [75, 75, 78, 78, 88, 88, 116, 116, 127, 127, 158, 158, 178, 178, 181, 181, 200, 200, 211, 211, 218, 218, 237, 237, 326, 326, 340, 340, 407, 407, 408, 408, 411, 411, 443, 443], "q = (0, 1/2, 0)": [87, 87, 94, 94, 106, 106, 114, 114, 124, 124, 124, 124, 171, 171, 172, 172, 190, 190, 202, 202, 230, 230, 232, 232, 332, 332, 340, 340, 409, 409, 414, 414, 424, 424, 438, 438], "q = (1/2, 1/2, 0)": [88, 88, 88, 88, 113, 113, 113, 113, 131, 131, 131, 131, 161, 161, 161, 161, 204, 204, 204, 204, 212, 212, 212, 212, 331, 331, 331, 331, 412, 412, 412, 412, 430, 430, 430, 430], "q = (0, 1/2, 1/2)": [91, 91, 102, 102, 110, 110, 111, 111, 122, 122, 126, 126, 173, 173, 176, 176, 192, 192, 209, 209, 219, 219, 230, 230, 328, 328, 345, 345, 406, 406, 419, 419, 423, 423, 442, 442], "q = (1/2, 1/2, 1/2)": [94, 94, 94, 94, 112, 112, 112, 112, 130, 130, 130, 130, 166, 166, 166, 166, 204, 204, 204, 204, 218, 218, 218, 218, 332, 332, 332, 332, 412, 412, 412, 412, 432, 432, 432, 432]}, "dispersion_cm-1": {"(ζ, 0, 0)": {"ζ = 0": [0, 0, 0, 91, 95, 100, 116, 128, 131, 142, 142, 160, 172, 185, 188, 189, 195, 196, 206, 209, 213, 219, 236, 253, 320, 335, 351, 357, 393, 396, 405, 411, 420, 420, 424, 457], "ζ = 1/4*": [43, 45, 66, 83, 91, 98, 115, 127, 129, 130, 150, 163, 164, 182, 184, 194, 198, 200, 203, 210, 216, 220, 231, 253, 315, 337, 344, 350, 397, 400, 407, 410, 417, 420, 429, 453], "ζ = 1/2": [75, 75, 78, 78, 88, 88, 116, 116, 127, 127, 158, 158, 178, 178, 181, 181, 200, 200, 211, 211, 218, 218, 237, 237, 326, 326, 340, 340, 407, 407, 408, 408, 411, 411, 443, 443]}, "(0, ζ, 0)": {"ζ = 0": [0, 0, 0, 91, 95, 100, 116, 128, 131, 142, 142, 160, 172, 185, 188, 189, 195, 196, 206, 209, 213, 219, 236, 253, 320, 335, 351, 357, 393, 396, 405, 411, 420, 420, 424, 457], "ζ = 1/4*": [64, 68, 95, 98, 102, 111, 117, 124, 131, 136, 139, 140, 155, 163, 167, 175, 193, 201, 209, 211, 214, 216, 226, 234, 329, 338, 343, 345, 402, 411, 412, 414, 420, 422, 432, 444], "ζ = 1/2": [87, 87, 94, 94, 106, 106, 114, 114, 124, 124, 124, 124, 171, 171, 172, 172, 190, 190, 202, 202, 230, 230, 232, 232, 332, 332, 340, 340, 409, 409, 414, 414, 424, 424, 438, 438]}, "(0, 0, ζ)": {"ζ = 0": [0, 0, 0, 91, 95, 100, 116, 128, 131, 142, 142, 160, 172, 185, 188, 189, 195, 196, 206, 209, 213, 219, 236, 253, 320, 335, 351, 357, 393, 396, 405, 411, 420, 420, 424, 457], "ζ = 1/4*": [38, 40, 69, 88, 102, 102, 106, 128, 131, 137, 146, 153, 175, 185, 187, 189, 191, 195, 207, 210, 211, 217, 235, 248, 322, 332, 352, 354, 392, 394, 409, 414, 419, 423, 423, 449], "ζ = 1/2": [68, 68, 75, 75, 113, 113, 120, 120, 129, 129, 144, 144, 179, 179, 187, 187, 194, 194, 208, 208, 214, 214, 239, 239, 327, 327, 353, 353, 392, 392, 415, 415, 420, 420, 434, 434]}}, "density_of_states": {"bin_width_cm-1": 25, "percent_of_modes": [0, 0, 3, 8, 11, 10, 8, 9, 13, 4, 0, 0, 1, 9, 0, 1, 15, 6, 0]}, "mean_frequency_cm-1": 233, "mean_frequency_by_element_cm-1": {"Ti": 205, "Ir": 133, "Si": 363}, "debye_temperature_of_the_mean_frequency_K": 448, "widest_gap_cm-1": 61, "branch_groups": [{"branches": 24, "range_cm-1": [0, 254], "kinetic_energy_percent": {"Ir": 48, "Ti": 46}}, {"branches": 4, "range_cm-1": [315, 357], "kinetic_energy_percent": {"Si": 83, "Ti": 15}}, {"branches": 8, "range_cm-1": [392, 457], "kinetic_energy_percent": {"Si": 91}}], "zero_point_energy_meV_per_atom": 43.4, "vibrational_free_energy_meV_per_atom": {"50 K": 43, "100 K": 41, "200 K": 27, "298 K": 3, "600 K": -110, "1000 K": -318}, "vibrational_entropy_J_per_K_mol_atoms": {"50 K": 2.0, "100 K": 7.8, "200 K": 18.9, "298 K": 27.2, "600 K": 43.5, "1000 K": 56.0}, "isochoric_heat_capacity_J_per_K_mol_atoms": {"50 K": 4.9, "100 K": 12.1, "200 K": 19.4, "298 K": 22.0, "600 K": 24.1, "1000 K": 24.6}, "isochoric_specific_heat_at_298_K_J_per_g_K": 0.246, "mean_on_site_force_constant_N_per_m": {"Ti": 130, "Ir": 244, "Si": 232}, "rms_displacement_along_one_axis_at_298_K_Å": {"Ti": 0.074, "Ir": 0.058, "Si": 0.066}, "rms_displacement_along_one_axis_at_0_K_Å": {"Ti": 0.044, "Ir": 0.028, "Si": 0.044}, "rms_displacement_by_axis_at_298_K_Å": {"Ti": {"a": 0.067, "b": 0.085, "c": 0.067}, "Ir": {"a": 0.06, "b": 0.056, "c": 0.059}, "Si": {"a": 0.067, "b": 0.063, "c": 0.068}}}, "ground_state": {"method": "r²SCAN", "program": "dft", "energy_above_hull_meV_per_atom": 0, "magnetic_order": "none"}, "notes_on_the_results": {"notes": ["The zone's boundary is listed only where a wave doubles the cell. The softest mode there has 82% of its kinetic energy on Ir, and moves the atoms mostly along b. Ir moves furthest."]}, "run_times": {"this_property": ["r²SCAN single point (12 atoms, 512 k-points): 35 s on 4 vCPUs (AMD EPYC).", "r²SCAN single point, 68 runs: from 28 s (12 atoms, 512 k-points) to 3.1 min (48 atoms, 128 k-points) on 16 vCPUs, summing to 97 min.", "phonopy, phonon spectrum and thermal properties from given force constants (12 atoms): 2 s on 4 vCPUs (AMD EPYC).", "phonopy, phonon density of states from given force constants (12 atoms): 2 s on 4 vCPUs (AMD EPYC).", "phonopy, phonon dispersion from given force constants (12 atoms): 1 s on 4 vCPUs (AMD EPYC).", "Together these used 26 vCPU-hours."]}}